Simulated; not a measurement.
{"formula": "Cd2SnS4", "space_group": "I-4", "property": "effective masses", "method": {"name": "r²SCAN+rVV10 without spin–orbit coupling or phonons, as the bare bands' conductivity masses, averaged over each edge's carriers at 300 K", "program": "The DFT code and BoltzTraP2 26.3.1", "known_error": "In our tests against HSE06 with spin–orbit coupling, r²SCAN's mean masses were 8% off for the electrons of 12 semiconductors and 13% off for the holes of nine, which were mostly too light."}, "notes": ["A carrier's mass is the harmonic mean over directions.", "The distance to the next band is the least at one k-point, among the states within 0.1 eV of the edge.", "Spin–orbit coupling on its heavy atoms can change the masses markedly.", "Spin–orbit coupling splits a degenerate valence top, and can make the holes' density-of-states mass lighter.", "The remaining notes are on the crystal's structure and ground state.", "The gap in r²SCAN+rVV10 is typically 20 to 30% too narrow, by our tests."], "values": {"electron_mass_mₑ": 0.22, "electron_density_of_states_mass_mₑ": 0.21, "effective_density_of_conduction_states_at_300_K_per_cm3": 2.4e+18, "conduction_bottom_at": "Γ", "distance_to_the_next_conduction_band_eV": 1.63, "hole_mass_mₑ": 0.92, "hole_masses_by_direction_mₑ": {"in the ab plane": 0.87, "along c": 1.0}, "hole_density_of_states_mass_mₑ": 2.3, "effective_density_of_valence_states_at_300_K_per_cm3": 8.7e+19, "valence_top_at": "Γ", "distance_to_the_next_valence_band_eV": 0.0}, "structure": {"cell": {"a": 5.589, "c": 11.254}, "sites": [["Cd", "2a", 0, 0, 0], ["Cd", "2c", 0, 0.5, 0.25], ["Sn", "2b", 0, 0, 0.5], ["S", "8g", 0.2153, 0.2626, 0.6319]], "relaxed_in": "r²SCAN+rVV10", "starting_structure": "a calculated one from the Open Quantum Materials Database"}, "ground_state": {"method": "r²SCAN+rVV10", "program": "dft", "energy_above_hull_meV_per_atom": 40, "magnetic_order": "none"}, "notes_on_the_results": {"notes": ["Two bands meet at the valence top, to within 5 meV."]}, "run_times": {"this_property": ["r²SCAN+rVV10 single point with band energies (7 atoms, 4×4×4 k-mesh, bands at 49 k-points): 11 s on 4 vCPUs (Intel Xeon).", "r²SCAN+rVV10 single point with band energies, 5 runs (7 atoms, 4×4×4 k-mesh): from 5 s to 10 s (both of those: bands at 320 k-points) on 16 vCPUs, summing to 40 s.", "BoltzTraP2, band interpolation and Boltzmann transport (7 atoms, 4 bands, 825 irreducible k-points): 28 s on 4 vCPUs (Intel Xeon).", "Together these used 13 vCPU-minutes."]}}